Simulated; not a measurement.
{"formula": "YbIn3", "space_group": "Pm-3m", "property": "relaxed structure and ground state", "method": {"name": "PBE", "program": "dft", "in_general": "The crystal is relaxed with density functional theory in a plane-wave PAW code, using PBE, a GGA functional, with spin. DFT starts from a learned potential's guess (PET-MAD or PET-OMat) where that lies near the starting structure, and from the starting structure too where the guess goes far. A few collinear magnetic orders are tried wherever a moment survives, and the relaxation keeps the starting symmetry unless such an order lowers it. All this is at 0 K, for perfectly ordered crystals, without zero-point energy, spin–orbit coupling, a Hubbard U or long-range dispersion forces."}, "notes": ["Yb's 4f electrons are in the valence. Functionals often place such levels poorly, and we haven't tested PBE on them."], "values": {"volume_Å3_per_atom": 25.43, "density_g_per_cm3": 8.45, "formation_energy_eV_per_atom": -0.36, "band_gap_eV": 0.0, "magnetic_order": "none"}, "structure": {"cell": {"a": 4.668}, "sites": [["Yb", "1a", 0, 0, 0], ["In", "3c", 0, 0.5, 0.5]], "relaxed_in": "PBE", "starting_structure": "a measured one from the Crystallography Open Database", "before_relaxation": {"space_group": "Pm-3m", "cell": {"a": 4.611}, "sites": [["Yb", "1a", 0, 0, 0], ["In", "3c", 0, 0.5, 0.5]]}}, "measured": ["Measured at an unlisted temperature: a = 4.611 Å (Buschow et al., Journal of Chemical Physics 50, 137, 1969; COD 1537967). The relaxed volume is 3.8% larger."], "notes_on_the_results": {"notes": ["Relaxed YbIn₃: space group Pm-3m, 4 atoms in the primitive cell, 25.43 Å³ per atom, 8.45 g/cm³", "Neighbours: Yb has 12 In at 3.30 Å [cuboctahedron]. In has 4 Yb at 3.30 Å and 8 In at 3.30 Å [cuboctahedron].", "Formation energy: −0.360 eV per atom, from fcc Yb (space group Fm-3m) and tetragonal In (space group I4/mmm).", "Magnetism: no moments. No lower state came from starting with parallel or opposed spins.", "Band gap (PBE): none, so it is a metal. The density of states at the Fermi level, averaged over about 0.1 eV, is 0.49 per eV per atom."]}, "run_times": {"this_calculation": ["PBE single point, 8 runs: from 1 s (4 atoms, 500 k-points, light settings) to 28 s (8 atoms, 250 k-points, spin-polarised, light settings) on 4 vCPUs, summing to 65 s.", "PBE relaxation, 2 runs (4 atoms): 5 s (500 k-points, 4 steps) and 11 s (2,000 k-points, 3 steps) on 4 vCPUs (AMD EPYC).", "PBE single point with band energies (4 atoms, 500 k-points, bands at 85 k-points): 4 s on 4 vCPUs (AMD EPYC).", "Together these used 5.7 vCPU-minutes."]}}